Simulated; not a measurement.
{"formula": "Sc3CoRh2", "space_group": "P4/mmm", "property": "electric field gradients and quadrupole couplings", "method": {"name": "r²SCAN", "program": "dft", "known_error": "In our tests on 74 crystals, none a known magnet or with a U, 83 quadrupole couplings lay typically 10% from the measured ones, but small ones can be far off, and in four salts with nearly degenerate d orbitals Fe's Mössbauer splittings were mostly 1.6 to 3 times too large."}, "notes": ["The gradients are for atoms at rest. Vzz is the tensor's principal value of largest size. A coupling is the size of eQVzz/h, for the isotope's tabulated quadrupole moment Q (Stone, IAEA, INDC(NDS)-0833, 2021). A site's number counts its element's sites in the structure's order.", "The gradients are those of the magnetic state, whose order, uneven filling of the orbitals or slight distortion can give a site a gradient or an asymmetry that the structure's symmetry forbids. Where it makes a site's atoms differ, the largest is given. An NQR line leaves out the hyperfine field of that order, which would split it.", "The remaining notes are on the crystal's structure and ground state.", "r²SCAN can give a metal moments that are too large, or that the real one lacks, and can choose the wrong order."], "caution": "Some of these results are doubtful; see the notes after them.", "structure": {"cell": {"a": 3.184, "c": 9.593}, "sites": [["Sc", "1a", 0, 0, 0], ["Sc", "2g", 0, 0, 0.339], ["Co", "1d", 0.5, 0.5, 0.5], ["Rh", "2h", 0.5, 0.5, 0.168]], "relaxed_in": "r²SCAN", "starting_structure": "a calculated one from the Alexandria database"}, "values": {"sites": {"Sc1": {"Vzz_1e21_V_per_m2": -0.24, "asymmetry": 0.0, "Vzz_axis": "along c", "isotope": "45Sc", "quadrupole_coupling_size_MHz": 1.28, "highest_NQR_line_MHz": 0.275}, "Sc2": {"Vzz_1e21_V_per_m2": 0.01}, "Co": {"Vzz_1e21_V_per_m2": 0.68, "asymmetry": 0.0, "isotope": "59Co", "quadrupole_coupling_size_MHz": 6.88, "highest_NQR_line_MHz": 1.47}, "Rh": {"Vzz_1e21_V_per_m2": null}}}, "ground_state": {"method": "r²SCAN", "program": "dft", "energy_above_hull_meV_per_atom": 0, "magnetic_order": "ferromagnetic"}, "notes_on_the_results": {"notes": ["In 10²¹ V/m², Vzz comes out as +0.14 (asymmetry 0.00) at Rh. That isn't given as a value, since it changes much with the k-points.", "At Sc1, a coarser mesh of k-points changes the gradient by 9%.", "At Sc2, a coarser mesh of k-points changes the gradient by 253%.", "At Co, a coarser mesh of k-points may change the gradient by up to a quarter, or by 0.04 × 10²¹ V/m² where it is small.", "At Sc2 the asymmetry comes out as 0.00, with Vzz along c, and 45Sc's coupling and highest NQR line as 0.029 and 0.006 MHz. Only Vzz is given as a value, and it shows only that the gradient is near zero, since in a metal so small a one may be mostly the k-mesh's noise."]}, "run_times": {"this_property": ["r²SCAN single point with electric field gradients, 2 runs (6 atoms, spin-polarised): 31 s (1,960 k-points) and 52 s (3,888 k-points) on 16 vCPUs (AMD EPYC)."]}}